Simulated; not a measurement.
{"formula": "Nb2WCr", "space_group": "P4/mmm", "property": "optical response and colour of a metal", "method": {"name": "r²SCAN", "program": "dft", "known_error": "In our tests on 21 metals, its reflectance near 633 nm missed the measured one by 4 percentage points in the median, but by 19 to 28 in copper, TiN and AuAl₂, and in an earlier test by 38 in VN."}, "notes": ["The spectrum is that of independent particles, without local fields or spin–orbit coupling. The free electrons' damping isn't calculated, but taken as 0.1 eV. The transitions between bands are smeared by 0.1 eV, and their lifetimes, which would smooth peaks and dips, are left out.", "A reflectance is a flat surface's at normal incidence, and the colour is that of its mirror reflection in daylight. They and ε are means over polarisations. The film is free-standing and has that mean ε, and the sunlight is AM1.5G. The sphere is far smaller than the wavelength, and a value for a range is a mean over photon energy.", "These are the figures of the magnetic order that is given, and can change much with that order. The plasma energy and colour can be far off if the moments are false.", "The lowest plasmon is taken as the first energy at which ε₁ rises through zero with an ε₂ under 2, or under 5 if that zero is sharp. The strongest peak of energy loss can lie far higher. Over 8 eV ε₁ often grazes zero, so the plasmon can be many eV wide, and another zero could have counted. Its energy hasn't been tested against measurement.", "The remaining notes are on the crystal's structure and ground state.", "r²SCAN puts the magnetic metals Cr, Fe and Co too low in energy beside many of their compounds, so one that has been made can seem unstable, most of all where that element is among its competing phases.", "r²SCAN can give a metal moments that are too large, or that the real one lacks, and can choose the wrong order."], "structure": {"cell": {"a": 4.491, "c": 3.178}, "sites": [["Nb", "2e", 0, 0.5, 0.5], ["W", "1a", 0, 0, 0], ["Cr", "1c", 0.5, 0.5, 0]], "relaxed_in": "r²SCAN", "starting_structure": "a calculated one from the Alexandria database"}, "values": {"unscreened_plasma_energy_of_free_electrons_eV": 6.43, "least_unscreened_plasma_energy_over_polarisations_eV": 6.31, "polarisation_of_plasmon_and_onset": "none, as they are those of the mean ε", "lowest_plasmon_eV": 13.67, "interband_onset_eV": null, "reflectance_percent": {"450 nm": 57, "550 nm": 55, "633 nm": 56, "650 nm": 56}, "permittivity_at_633_nm": {"ε1": 0.45, "ε2": 23}, "interband_ε2": {"0.5 eV": 64, "0.75 eV": 44, "1 eV": 38, "1.25 eV": 34, "1.5 eV": 28, "2 eV": 23, "3 eV": 21, "5 eV": 19}, "colour_CIELAB": {"L*": 79, "a*": 1, "b*": -1, "C*": 1}, "sunlight_absorbed_by_an_opaque_piece_percent": 36, "daylight_through_a_10_nm_film_percent": 18, "width_of_hyperbolic_range_eV": 0.0, "absorption_of_a_small_sphere_in_water_um2_per_um3": {"400 to 700 nm": 11, "700 to 1350 nm": 4.3}, "mean_interband_ε2_from_800_to_2500_nm": 39}, "ground_state": {"method": "r²SCAN", "program": "dft", "energy_above_hull_meV_per_atom": 129, "magnetic_order": "antiferromagnetic"}, "notes_on_the_results": {"notes": ["The free electrons' plasma energy is 6.43 eV (6.3 across c and 6.7 along c). The mean ε₁ first rises through zero at 1.93 eV, but with an ε₂ of 23 that is too damped to count as a plasmon. The lowest zero that is sharp, or has little loss, is the plasmon at 13.67 eV.", "The mean ε₂ of the transitions between bands is already over 1 at 0.3 eV, the lowest energy that is looked at, so no onset is given. A clear window, in which it stays under 1 just above the plasmon, is looked for only where the plasmon lies under 5 eV.", "At 633 nm, by axis, ε is 1.2 + 23i across c and −1.0 + 24i along c. Depending on the polarisation, it reflects 55% across c and 57% along c, a contrast of 3 points by the unrounded values.", "The absorption of a small sphere of it in water has no strong, clear peak between 0.5 and 5 eV, but rises to 27 μm² per μm³ by 5 eV. The sphere's plasmon needs ε₁ near −3.5 and a small ε₂.", "From 3.44 eV to 4.00 eV, ε₁ is negative for one polarisation and positive for another, and that is the widest of several such stretches. But to count as hyperbolic it has to be larger in size than ε₂ in both, and no such range is 0.05 eV wide. Within that stretch it comes nearest at 3.76 eV, where ε is 2.0 + 19i across c and −1.8 + 18i along c."]}, "run_times": {"this_property": ["r²SCAN single point with independent-particle optics (8 atoms, 704 k-points, 176-point k-mesh for the optics, 135 bands, k·p interpolation between the k-points, spin-polarised): 4.3 min on 4 vCPUs (Intel Xeon)."]}}